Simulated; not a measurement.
{"formula": "ZnAlSbTe", "space_group": "R3m", "property": "refractive index and optical absorption", "method": {"name": "r²SCAN+rVV10 by independent particles, moved to HSE06's gap, without excitons, local fields, phonons or spin–orbit coupling", "program": "dft", "known_error": "In our tests on 54 crystals with direct gaps over 1.2 eV, it missed the refractive index measured below the gap by 3% on average, while Abbe numbers were about a quarter too high, and absorption near the edge was often only half the measured."}, "notes": ["If p, d or f levels of Sb and Te form a band edge, spin–orbit coupling mixes them, which can shrink the spread between polarisations.", "The onsets share the error of HSE06's gap. In our tests on 150 semiconductors to which it gave 1 to 4 eV, HSE06 missed the measured gap by 0.3 eV on average, and was up to about 1 eV too narrow in ionic ones.", "The remaining notes are on the crystal's structure and ground state.", "The gap in r²SCAN+rVV10 is typically 20 to 30% too narrow, by our tests.", "With spin–orbit coupling a gap in r²SCAN+rVV10 is usually too narrow, so it needn't be nearer the real one than the gap without."], "caution": "Some of these results are doubtful; see the notes after them.", "structure": {"cell": {"a": 4.33, "c": 21.199}, "sites": [["Zn", "3a", 0, 0, 0], ["Al", "3a", 0, 0, 0.4969], ["Sb", "3a", 0, 0, 0.1229], ["Te", "3a", 0, 0, 0.6226]], "relaxed_in": "r²SCAN+rVV10", "starting_structure": "a calculated one from the Alexandria database"}, "values": {"refractive_index_at_long_wavelengths": 2.93, "electronic_permittivity": 8.58, "refractive_index_at_589_nm": 3.31, "refractive_index_at_589_nm_by_polarisation": {"across c": 3.29, "along c": 3.36}, "birefringence_at_long_wavelengths": 0.028, "birefringence_at_589_nm": 0.064, "abbe_number": null, "onset_of_direct_absorption_at_1_per_μm_eV": 2.36, "onset_above_band_gap_eV": 0.31, "onset_of_direct_absorption_at_10_per_μm_eV": 3.12, "direct_absorption_at_589_nm_per_μm": 0.22, "efficiency_of_an_ideal_solar_cell_0.5_μm_thick_by_direct_absorption_percent": 14.7}, "ground_state": {"method": "r²SCAN+rVV10", "program": "dft", "energy_above_hull_meV_per_atom": 9, "magnetic_order": "none"}, "notes_on_the_results": {"notes": ["Every transition is moved up by 0.42 eV, which makes the least direct gap 2.05 eV, as in HSE06. That is also its band gap.", "The transition across r²SCAN+rVV10's least direct gap, at Γ, is allowed: its Kane energy 2|p|²/m is 2.0 eV, as a mean over polarisations (3.0 across c and 0.00 along c). That is summed over the 2 transitions within about 0.03 eV of the lowest. Another strong transition lies only 0.10 eV higher, and isn't counted.", "Direct absorption that is under 1 per μm, but can still matter in a thick piece, begins at the least direct gap of 2.05 eV.", "Some polarisation reaches 1 per μm at 2.21 eV, and at 2.60 eV all of them do, a spread of 0.39 eV. By axis, it is first reached at 2.60 eV across c and 2.21 eV along c.", "Up to 9 eV, the mean ε₂, smoothed, has a peak of 20 at 4.5 eV.", "Light of 589 nm lies above the direct gap, so the index there is the real part of a complex one, which we haven't tested and which can change fast with the wavelength. The mean index rises by 0.3650 from 656 to 486 nm, for an Abbe number of 6.3, which doesn't count, since the crystal absorbs at or near those wavelengths.", "Sunlight (AM1.5G) offers 13.5 mA/cm² above the band gap of 2.05 eV, of which a film 500 nm thick on a mirror, with no reflection at its front, absorbs 9.2. With only the radiative loss of a perfect absorber with that gap, a film's efficiency would be 14.7%.", "Spin–orbit coupling, which is left out, narrows the least direct gap by 0.24 eV, and may move the onsets by as much. The absorption at 589 nm could then be much stronger."]}, "run_times": {"this_property": ["HSE06 single point (4 atoms, 108 k-points): 10 s on 16 vCPUs (AMD EPYC).", "r²SCAN+rVV10 single point with independent-particle optics, 2 runs (4 atoms, 196 k-points): 11 s (1 k-point for the optics, 9 empty bands) and 81 s (22 empty bands) on 4 vCPUs (AMD EPYC).", "Together these used 8.8 vCPU-minutes."]}}